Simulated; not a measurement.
{"formula": "Fe3Rh", "space_group": "Immm", "property": "orbital make-up of the electronic states", "method": {"name": "r²SCAN, with Löwdin's projections of the states", "program": "our DFT code", "known_error": "In our tests on 61 crystals, our DFT code and VASP agreed within 0.05 eV on a centre and 1 point on a share nine times in ten, but another choice of orbitals often changes a share by 10 to 60% of itself, and typically moves a centre by 0.1 eV, or by 0.3 for an early metal's d and 0.7 for a metal's p."}, "notes": ["Our DFT code projects the states on free atoms' orbitals, made orthogonal by Löwdin's method, and our own script averages over energy, so counts and shares are approximate.", "A shell's centre is the mean energy of the middle 80% of its filled states, over all its element's atoms, and its marks are the means around their 10% and 90% points. Its count includes its share of the bonds, so a formally empty shell has one too.", "Energies are from the Fermi level, and states are counted down to −12 eV. A shell may have gaps between its marks, so its centre is a mean and needn't be a level. Weight in a distant band can pull a mark far out, and the centre too.", "Densities of states are of both spins, and are converged to about 5%, except beside narrow peaks and in dips. Those at the Fermi level are averaged over about 0.1 eV, so beside a steep edge they take in its tail.", "The rest of the states lies in shells that aren't named, such as most elements' outer s, or in no orbital, as between the atoms. Most metals' empty p shells aren't projected on, so their neighbours' counts and shares take in part of that weight.", "The remaining notes are on the crystal's structure and ground state.", "r²SCAN puts the magnetic metals Cr, Fe and Co too low in energy beside many of their compounds, so one that has been made can seem unstable, most of all where that element is among its competing phases.", "r²SCAN can give a metal moments that are too large, or that the real one lacks, and can choose the wrong order."], "caution": "The crystal's structure or ground state is in some doubt; see the notes after the results.", "values": {"filled_shells": {"Fe 3d": {"electrons_per_atom": 6.7, "centre_eV": -2.81, "lower_mark_eV": -4.9, "upper_mark_eV": -0.9}, "Rh 4d": {"electrons_per_atom": 8.4, "centre_eV": -3.18, "lower_mark_eV": -5.3, "upper_mark_eV": -1.2}}, "states_at_the_fermi_level_per_eV_per_atom": 0.38, "mean_states_per_eV_per_atom_in_ranges_from_the_fermi_level": {"−1.5 to 0 eV": 1.07, "−0.3 to 0 eV": 0.44, "0 to 0.3 eV": 0.37, "0 to 1.5 eV": 0.69}, "shares_at_the_fermi_level_percent": {"Fe 3d": 68, "Rh 4d": 12, "the rest": 20}, "states_at_the_fermi_level_per_eV_per_atom_of_its_element": {"Fe 3d": 0.34, "Rh 4d": 0.19}}, "structure": {"cell": {"a": 2.923, "b": 4.146, "c": 8.329}, "sites": [["Fe", "2a", 0, 0, 0], ["Fe", "4j", 0.5, 0, 0.2477], ["Rh", "2c", 0.5, 0.5, 0]], "relaxed_in": "r²SCAN", "starting_structure": "a calculated one from the Alexandria database"}, "ground_state": {"method": "r²SCAN", "program": "our DFT code", "energy_above_hull_meV_per_atom": 17, "magnetic_order": "ferromagnetic"}, "notes_on_the_results": {"notes": ["Within 1.5 eV of the Fermi level the density of states, per eV and atom and averaged over about 0.1 eV, is highest (1.67) at −1.05 eV. Within 1.5 eV of the Fermi level it is lowest (0.36) at +0.10 eV.", "The remaining notes are on the crystal's structure and ground state.", "The crystal lies 17 meV per atom above another structure of this formula, one from Alexandria in space group P4/mmm.", "The ground state leaves out spin–orbit coupling, which is strong on Rh, and can change or remove the moments, and with them the order and any gap."]}, "run_times": {"this_property": ["Our DFT code, r²SCAN single point with density of states (4 atoms, 13×13×13 k-mesh, 24×24×24 k-mesh for the density of states, spin-polarised): 80 s on 16 vCPUs (Intel Xeon)."]}}